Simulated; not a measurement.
{"formula": "In4As3P", "space_group": "Pmm2", "property": "point defect", "of": {"defect": "interstitial As"}, "method": {"name": "HSE06 supercell at one k-point, with the atoms held where r²SCAN+rVV10 left them after a search in PBEsol, and corrected for its size", "program": "VASP 6.6.1, with our DFT code for the band gap and the permittivities, our DFT code for the step to the valence-band top, and pydefect 0.10.1 for the correction", "known_error": "This sort of defect wasn't checked systematically, but donors' levels deeper than 0.1 eV were 0.3 eV from measured ones on average, and anion vacancies' 0.5 eV. Any check of this hybrid's levels against measurement, here or in the notes, used r²SCAN's step from the supercell's highest filled level to the valence-band top. None was repeated with the hybrid's own step, which is used here. That step is calculated in our DFT code, and is taken to be the same in VASP."}, "notes": ["Only its likeliest places were calculated, so a lower one may have been missed. Only the nearest neighbours are listed, so longer bonds may be left out."], "caution": "Some of these results are doubtful; see the notes after them.", "structure": {"cell": {"a": 4.264, "b": 8.531, "c": 6.032}, "sites": [["In", "1a", 0, 0, 0], ["In", "1b", 0, 0.5, 0.0151], ["In", "2h", 0.5, 0.2559, 0.4998], ["As", "1c", 0.5, 0, 0.2544], ["As", "2g", 0, 0.2536, 0.7538], ["P", "1d", 0.5, 0.5, 0.2532]], "relaxed_in": "r²SCAN+rVV10", "starting_structure": "a calculated one from the Materials Project"}, "values": {"host_band_gap_eV": 0.64, "stable_charges": [3, 1, 0], "further_charges_may_be_stable": true, "transition_levels": [{"charges": "+3/+1", "above_valence_band_eV": 0.09, "below_conduction_band_eV": 0.54}, {"charges": "+1/0", "above_valence_band_eV": null, "below_conduction_band_eV": null}]}, "ground_state": {"method": "r²SCAN+rVV10", "program": "our DFT code", "energy_above_hull_meV_per_atom": 2, "magnetic_order": "none"}, "notes_on_the_results": {"notes": ["Charges from +3 to −3 were calculated, in a supercell of 48 atoms whose images lie 10.4 Å apart. There, at one mean-value k-point, away from Γ, VASP relaxed 34 defect structures with PBEsol, and then, with r²SCAN+rVV10, the best at each charge that the defect held. A relaxation stops, often at its first step in the second functional, once it is predicted to gain under 4 meV more in the first or 8 meV in the second, and that gain is counted. One that runs out of steps may have up to 50 meV left. The size correction (after Kumagai and Oba) uses a static permittivity of 13.7 to 14.4 by axis, from our DFT code's perturbation theory with r²SCAN. That functional gives this crystal a direct gap of only 0.36 eV, so the permittivity is a rough one, from a coarse k-mesh that avoids the points of high symmetry.", "VASP then ran HSE06 on five of the defect's structures and on the perfect cell, with the atoms held. Those are the states that were stable in r²SCAN or might become so, and the hybrid hasn't tested any other charge. The valence-band top is the perfect cell's highest level, moved by HSE06's own step from its k-point to the true top, and the gap of 0.6 eV is HSE06's by our DFT code. The step from the perfect cell's highest filled level to the valence-band top is 0.50 eV, by two HSE06 runs in our DFT code on r²SCAN+rVV10's structures: the perfect supercell at its one k-point, and the crystal's own cell on a k-mesh. Having only one k-point shifts that level, usually downwards through the exact exchange, and counting the step from it cancels that error.", "As the Fermi level rises through the gap, the defect's charge goes from +3 to +1, then 0. (+3/+1) lies 0.09 eV above the valence-band top and 0.54 eV below the conduction-band bottom. It takes more than one electron at once, but there the charge +2 lies 0.08 eV higher, so near that a negative U isn't shown. (+1/0) isn't settled: at a charge of 0, not every starting structure settled in the search for a distortion that traps its electron. It isn't known whether the defect can turn negative.", "Counting from the valence-band top, the study from r²SCAN+rVV10's energies, in the same gap, has (+3/+1) at 0.04 eV; (+1/0) not settled.", "At a charge of +1, it has 2 As at 2.44 to 2.49 Å and 1 In at 2.51 Å, and one In atom has moved 1.0 Å away from it. At a charge of +3, it has 4 As at 2.61 Å.", "That near the valence-band top, and at so high a charge, (+3/+1) may not lie in the gap at all, given the error of the correction for the cell's size. The search stops at a charge of +3, though the defect has more electrons to lose. So a level may be missing where the Fermi level is low.", "These further numbers aren't settled. By HSE06's own states, at +3, +2, +1, 0 and −1, (+1/0) lies 0.13 eV inside the conduction band.", "The remaining notes are on the crystal's structure and ground state.", "In r²SCAN+rVV10, a gap as narrow as this crystal's is often half the real one, or less."]}, "run_times": {"this_property": ["Our DFT code, r²SCAN single point, 2 runs (8 atoms): 10 s (54 k-points) and 20 s (180 k-points) on 4 vCPUs (AMD EPYC).", "Our DFT code, r²SCAN single point with band energies (8 atoms, 108 k-points, bands at 135 k-points): 10 s on 16 vCPUs (AMD EPYC).", "Our DFT code, r²SCAN single point with band energies, 3 runs (8 atoms, 108 k-points): from 10 s (bands at 4 k-points) to 14 s (bands at 17 k-points) on 4 vCPUs (AMD EPYC), summing to 35 s.", "Our DFT code, HSE06 single point with band energies (8 atoms, 108 k-points, bands at 3 k-points): 2.3 min on 16 vCPUs (AMD EPYC).", "Our DFT code, r²SCAN DFPT permittivity and Born charges with their ground state (8 atoms, 54 k-points): 87 s on 16 vCPUs (AMD EPYC).", "Our DFT code, r²SCAN DFPT Γ-point phonons with their ground state (8 atoms, 54 k-points): 7.7 min on 16 vCPUs (AMD EPYC).", "pydefect, finite-size charge corrections, 45 runs: 1 to 4 s each on 4 vCPUs (AMD EPYC), summing to 2.0 min.", "Our DFT code, HSE06 single point of the perfect supercell for the step to the valence-band top (48 atoms, 1 k-point): 24 s on 16 vCPUs (Intel Xeon).", "Our DFT code, HSE06 single point with band edges for the step to the valence-band top (8 atoms, 72 k-points): 14 s on 16 vCPUs (Intel Xeon).", "Its runs, timed or not, include those on the perfect crystal, and the semilocal search for the defect's structures."]}}